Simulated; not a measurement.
{"step": "Hf(CH3)2* → Hf(CH3)* + CH3*", "face": "HfSi(210)", "about": "Part of a network of reactions for the thermal atomic layer deposition of HfSi on itself. The slab was cut from the crystal at rev-vdW-DF2's lattice (a = 6.878, b = 3.778, c = 5.234 Å), and is 6.0 Å thick, with its lowest 42% of atoms held and Si outermost. In rev-vdW-DF2 it had the lowest surface energy of 39 endings of 9 low-index faces that aren't polar, each in its smallest cell, at chemical potentials midway between those of the film's equilibria with its two neighbouring solids. In rev-vdW-DF2's tests of this slab with Cl, CO and an adatom, a finer k-mesh than the energies' moved an energy of adsorption by up to 0.004 eV (0.2%), a wider cell (where the site was the same) by 0.009 eV (0.5%), and more held layers by 0.07 eV (4.1%), where the percentages are of those energies' mean size.", "method": "Plane-wave PAW DFT in our DFT code. rev-vdW-DF2 made the structures and vibrations, from starts that learned potentials proposed, and r²SCAN+rVV10, optB88-vdW and RPBE are single points on those structures. optB88-vdW is close kin to rev-vdW-DF2, so their agreement shows little, and RPBE has no dispersion, so it binds large fragments too weakly. A star marks what is adsorbed. Each fragment is alone in its cell on a clean face, where a film that grows is crowded and rough. Energies are electronic, with no zero-point energy unless they say so. The slab is Hf24Si24, with its lowest 20 atoms held, in a cell of 1.07 nm² by 22.5 Å, with a dipole correction. Its k-mesh is 2×2 shifted for structures and 3×3 for energies, which are extrapolated from a Gaussian smearing of 0.2 eV. Each energy had a search for lower electronic states. rev-vdW-DF2's also tested for a magnet, and the other methods have spin only where it found one. Wavenumbers are with the slab held still, so by the reduced mass the stretch of a bond to one of its atoms is too low, by up to about half where that atom is much the lighter. Reactants and products are each at their lowest found, and apart, from runs that aren't among those timed here. Atoms count as bonded within 1.22 times the sum of their covalent radii plus 0.1 Å, and hollows of different stacking aren't told apart.", "search": "The learned potential PET-MAD began 18 scans and 40 guesses with the bonds half made, and refined the lowest, which it also tried at 24 other places. Another learned potential climbed from 32 copies of the lowest tops. DFT tried 4 of the lowest paths, and a lower one may exist. Moves between sites and conformers are taken to be faster than the step. One calculator jumped between all these structures, which is the likely cause of any warning on its trajectory's energy.", "known_errors": ["Against 15 barriers of small molecules on Ru, Rh, Ir and NiAl, derived from measurements (three are those of functionals that match molecular beams, one of them RPBE), the mean absolute error was 0.41 eV (46% of the mean size) in rev-vdW-DF2, 0.50 (55%) in r²SCAN+rVV10, 0.35 (39%) in optB88-vdW and 0.16 (18%) in RPBE. On average rev-vdW-DF2 put the 7 from the gas 0.56 eV (77%) too low, the 5 splittings on the surface 0.29 eV (31%) too low and the 3 recombinations 0.28 eV (22%) too high. In rev-vdW-DF2, 29 differences between them of over 0.2 eV (0.87 on average) were 58% off, and 86% had the right sign. So rev-vdW-DF2 missed our pass mark (0.2 eV and 25%, with differences under 50% off and 85% right in sign). RPBE met it. Trends between faces are barely tested. No measured case had a halogen, a precursor or a large ligand, or was on Mo or a silicide.", "In all 26 whole reactions that were checked against tabulated enthalpies (of metal halides, carbonyls and RuO₄), all four methods put the way from the gaseous precursor to the film too far uphill, by a mean 1.6 to 1.9 eV a molecule (47% to 57% of the mean size). Their spread doesn't show this error, and how it's shared among the steps is unknown.", "A random 162 steps were searched again on PET-MAD alone, about three times as hard and from another seed. In rev-vdW-DF2 its top was over 0.1 eV lower (about 14% of a typical barrier) in 24, and that much higher in 11. Only 10 of the lower ones were converged saddles that lead to the products, and those were at most 0.5 eV lower.", "As a test of the program alone, VASP made r²SCAN+rVV10 single points on the same structures for 1099 steps of smaller fragments without spin. Its barriers differed from our DFT code's by a mean 0.004 eV (0.6% of their mean size), and by at most 0.03."], "outcome": "The top is a saddle that was converged on DFT's forces, with a negative curvature along its mode. DFT relaxations from its two sides gave the structures before and after it. Those could stop at 0.05 eV/Å, so either may be a shelf and no true minimum.", "top_above_the_reactants_eV": {"rev-vdW-DF2": 1.38, "r²SCAN+rVV10": 1.59, "optB88-vdW": 1.37, "RPBE": 1.47, "range": "0.22 eV, 15% of their mean size (0.22 eV without RPBE)"}, "reaction_energy_eV": {"rev-vdW-DF2": 0.99, "r²SCAN+rVV10": 1.15, "optB88-vdW": 1.06, "RPBE": 1.17, "range": "0.18 eV, 16% of their mean size (0.16 eV without RPBE)", "signs": "agree"}, "rates": {"about": "By transition-state theory, at kT/h over the highest in free energy of the top and the two sides, with no tunnelling, diffusion or count of equivalent paths. Where two fragments meet, a constant is per site, and is to be multiplied by both coverages. The adsorbate's atoms vibrate harmonically on a rigid slab, with imaginary modes and those under 50 cm⁻¹ raised to that, which understates the entropy of what is loosely bound.", "°C": [200, 300, 400], "forward": {"rev-vdW-DF2_zero_point_change_to_the_top_eV": 0.0, "rev-vdW-DF2_prefactor_over_the_top_at_300_°C_per_s": "3.6e+12", "log10_rate_constant_per_s": {"rev-vdW-DF2": [-2.2, 0.4, 2.2], "r²SCAN+rVV10": [-4.4, -1.4, 0.6], "optB88-vdW": [-2.1, 0.5, 2.3], "RPBE": [-3.1, -0.3, 1.6], "range": [2.3, 1.9, 1.7], "range_without_RPBE": [2.3, 1.9, 1.7]}}, "backward": {"rev-vdW-DF2_zero_point_change_to_the_top_eV": -0.04, "rev-vdW-DF2_prefactor_over_the_top_at_300_°C_per_s": "1.1e+13", "log10_rate_constant_per_s": {"rev-vdW-DF2": [9.2, 9.9, 10.4], "r²SCAN+rVV10": [8.6, 9.5, 10.0], "optB88-vdW": [10.0, 10.6, 11.0], "RPBE": [10.2, 10.8, 11.2], "range": [1.6, 1.3, 1.2], "range_without_RPBE": [1.4, 1.1, 1.0]}}}, "in_rev-vdW-DF2": {"apart": {"Hf(CH3)2*": "Hf to 4 Hf and 2 Si; C to 1 Hf (×2)", "Hf(CH3)*": "Hf to 4 Hf and 2 Si; C to 1 Hf", "CH3*": "C to 2 Hf and 1 Si; H to 1 Hf (×2)"}, "along_the_path": {"before": {"eV_against_the_top_on_the_structures_mesh": -1.38, "parting_Hf1–C6_Å": 2.29, "bonded": "Hf to 4 Hf and 2 Si; C to 1 Hf (×2)"}, "top": {"eV_against_the_top_on_the_structures_mesh": 0.0, "parting_Hf1–C6_Å": 3.93, "bonded": "Hf to 4 Hf and 2 Si; C to 1 Hf (×2)"}, "after": {"eV_against_the_top_on_the_structures_mesh": -0.13, "parting_Hf1–C6_Å": 4.37, "bonded": "Hf to 4 Hf and 2 Si; C to 1 Hf; C to 2 Hf; H to 1 Hf"}}, "at_the_top": {"bonds_to_the_slab_Å": {"Hf1–Si(s)": [2.51, 2.84], "Hf1–Hf(s)": [3.06, 3.14, 3.15, 3.79], "C2–Hf(s)": [2.54], "C6–Hf(s)": [2.37]}, "own_bonds_Å": {"Hf1–C2": 2.22, "C2–H3": 1.11, "C2–H4": 1.12, "C2–H5": 1.11, "C6–H7": 1.11, "C6–H8": 1.11, "C6–H9": 1.11}, "bader_charge_e": -0.23, "bader_charges_e": {"Hf1": 0.95, "C2": -0.59, "H3": 0.03, "H4": -0.03, "H5": 0.0, "C6": -0.47, "H7": -0.06, "H8": -0.03, "H9": -0.02}, "work_function_eV": {"clean": 4.4, "with_it": 3.79}, "d_band_centre_of_the_bonded_atoms_when_clean_eV": 1.42, "largest_move_of_a_slab_atom_Å": 0.39, "wavenumbers_cm-1": "130i 59 81 137 143 146 231 268 296 346 376 489 503 507 555 1133 1172 1333 1351 1358 1365 2745 2811 2855 2885 2889 2945", "structure_Å": "Hf1 0.00 0.00 1.38; C2 -0.91 1.87 2.15; H3 -1.24 2.93 2.04; H4 -0.01 1.94 2.81; H5 -1.73 1.38 2.72; C6 2.48 -3.03 1.72; H7 3.46 -3.55 1.73; H8 2.60 -2.22 2.46; H9 1.75 -3.77 2.11; Si(s) -0.39 -0.17 -1.09; Hf(s) -3.05 -0.11 -0.86; Hf(s) 1.99 1.05 -0.81; Hf(s) 1.50 -2.21 -0.28; Hf(s) -0.92 2.36 -0.35; Si(s) -1.27 -2.22 0.13"}}, "run_times": ["a search for a fragment's poses with the learned potential PET-MAD (57 atoms): 214 s on 16 vCPUs (AMD EPYC).", "a search for a step's saddles with the learned potential PET-MAD (57 atoms): 352 s on 16 vCPUs (AMD EPYC).", "rev-vdW-DF2 search for a saddle and its ends in our DFT code, with the learned potential PET-MAD choosing the steps, 2 runs (57 atoms): 444 to 875 s each on 16 vCPUs (AMD EPYC).", "rev-vdW-DF2 relaxation of a slab in our DFT code (48 atoms): 69 s on 16 vCPUs (Intel Xeon).", "rev-vdW-DF2 single point on a slab in our DFT code, with a search for lower electronic states, 3 runs (48 to 57 atoms): 25 to 644 s each on 16 vCPUs (Intel Xeon).", "r²SCAN+rVV10 single point on a slab in our DFT code, with a search for lower electronic states, 2 runs (48 to 57 atoms): 90 to 163 s each on 16 vCPUs (AMD EPYC).", "optB88-vdW single point on a slab in our DFT code, with a search for lower electronic states, 2 runs (48 to 57 atoms): 50 to 95 s each on 16 vCPUs (AMD EPYC, Intel Xeon).", "RPBE single point on a slab in our DFT code, with a search for lower electronic states, 2 runs (48 to 57 atoms): 24 to 27 s each on 16 vCPUs (AMD EPYC).", "searches for saddles and their ends with a learned potential, and not DFT (57 atoms): 39 s on one shared H100.", "rev-vdW-DF2 force constants of an adsorbate by finite differences in our DFT code, 2 runs (57 atoms): 290 to 602 s each on 16 vCPUs (AMD EPYC, Intel Xeon)."]}